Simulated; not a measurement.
{"formula": "CaNiCoF6", "space_group": "P4_2nm", "property": "band gap", "method": {"name": "HSE06, without phonons or spin–orbit coupling", "program": "dft", "known_error": "In our tests on 44 magnetic insulators of 3d metals, HSE06 missed the measured gap, mostly an edge of absorption, by 0.7 eV on average, and was usually too wide."}, "notes": ["The least direct gap is taken within one spin.", "Excitations within a partly filled d shell can absorb light far below this gap.", "The remaining notes are on the crystal's structure and ground state.", "r²SCAN+U can choose the wrong magnetic order, or give one to a crystal that really has none."], "structure": {"cell": {"a": 4.86, "c": 9.736}, "sites": [["Ca", "2a", 0, 0, 0], ["Ni", "2a", 0, 0, 0.3329], ["Co", "2a", 0, 0, 0.6681], ["F", "4c", 0.1794, 0.1794, 0.4978], ["F", "4c", 0.2036, 0.2036, 0.1806], ["F", "4c", 0.2072, 0.2072, 0.8228]], "relaxed_in": "r²SCAN+U (U = 2.4 eV on Ni and 2.3 eV on Co)", "starting_structure": "a calculated one from the Alexandria database"}, "values": {"band_gap_eV": 5.27, "gap_type": "indirect, but nearly direct", "valence_top_at": "Z", "conduction_bottom_at": "R", "least_direct_gap_eV": 5.29, "least_direct_gap_at": "Γ", "sizes_of_the_largest_moments_within_atomic_spheres_μB": {"Co": 2.66, "Ni": 1.76}}, "ground_state": {"method": "r²SCAN+U", "program": "dft", "energy_above_hull_meV_per_atom": 45, "band_gap_eV": 4.09, "magnetic_order": "ferrimagnetic"}, "notes_on_the_results": {"notes": ["Both edges belong to the minority spin."]}, "run_times": {"this_property": ["HSE06 single point with band energies (18 atoms, 32 k-points, bands at 1 k-point, spin-polarised): 79 s on 16 vCPUs (AMD EPYC)."]}}